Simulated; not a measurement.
{"fragment": "Ta((CH3)3CN)(NH)", "formula": "TaC4H10N2", "face": "ε-TaN(10-11)", "about": "Part of a network of reactions for the thermal atomic layer deposition of TaN on itself. The slab was cut from the crystal at rev-vdW-DF2's lattice (a = 5.210, c = 2.913 Å), and is 9.2 Å thick, with its lowest 58% of atoms held and N outermost. In rev-vdW-DF2 it had the lowest surface energy of 12 endings with the film's own formula, of 4 low-index faces that aren't polar, each in its smallest cell. In rev-vdW-DF2's tests of this slab with Cl, CO and an adatom, a finer k-mesh than the energies' moved an energy of adsorption by up to 0.02 eV (0.7%), a wider cell (where the site was the same) by 0.006 eV (0.3%), and more held layers by 0.03 eV (1.1%), where the percentages are of those energies' mean size. Vibrations are taken on a rigid slab, so by the reduced mass the stretch of a bond to one of its N, other than H's, can be a quarter or more too low. The film is taken to be this form of the crystal, though it may grow in another, or be amorphous.", "method": "Plane-wave PAW DFT. rev-vdW-DF2 made the structures and vibrations, from starts that learned potentials proposed, and r²SCAN+rVV10, optB88-vdW and RPBE are single points on those structures. optB88-vdW is close kin to rev-vdW-DF2, so their agreement shows little, and RPBE has no dispersion, so it binds large fragments too weakly. A star marks what is adsorbed. Each fragment is alone in its cell on a clean face, where a film that grows is crowded and rough. Energies are electronic, with no zero-point energy unless they say so. The slab is Ta48N48, with its lowest 56 atoms held, in a cell of 1.12 nm² by 27.5 Å, with a dipole correction. Its k-mesh is 2×2 shifted for structures and 3×3 shifted for energies, which are extrapolated from a Gaussian smearing of 0.2 eV. Each energy had a search for lower electronic states. rev-vdW-DF2's also tested for a magnet, and the other methods have spin only where it found one. Free molecules and solids were relaxed in rev-vdW-DF2 too, in cells and meshes of their own, and each method has one cutoff for them and the slab. Atoms count as bonded within 1.22 times the sum of their covalent radii plus 0.1 Å, and hollows of different stacking aren't told apart. Wavenumbers are with the slab held still, so by the reduced mass the stretch of a bond to one of its atoms is too low, by up to about half where that atom is much the lighter.", "search": "The learned potential PET-MAD relaxed 112 starts, which were made by docking it at random sites. It then tried 96 changes to the lowest. Another learned potential relaxed 144 more starts. DFT relaxed 5 of the proposed structures.", "known_errors": ["Against 9 binding energies of H, O and small molecules on Ru, Rh and Ir, derived from measurements, the mean absolute error was 0.33 eV (29% of the mean size) in rev-vdW-DF2, 0.49 (43%) in r²SCAN+rVV10, 0.33 (29%) in optB88-vdW and 0.29 (25%) in RPBE. In rev-vdW-DF2, all of them were too strong. RPBE's error is mostly that of NH₃ and two alkanes, which it binds too weakly or not at all. In rev-vdW-DF2, 7 differences between them of over 0.2 eV (0.61 on average) were 25% off, and 100% had the right sign. So rev-vdW-DF2 missed our pass mark (0.2 eV and 25%, with differences under 50% off and 85% right in sign). Trends between faces are barely tested. No measured case had a halogen, a precursor or a large ligand, or was on Mo or a compound.", "In all 26 whole reactions that were checked against tabulated enthalpies (of metal halides, carbonyls and RuO₄), all four methods put the way from the gaseous precursor to the film too far uphill, by a mean 1.6 to 1.9 eV a molecule (47% to 57% of the mean size). Their spread doesn't show this error, and how it's shared among the steps is unknown.", "A random 75 early fragments were searched again, about three times as hard and from another seed. In rev-vdW-DF2 that found a state over 0.1 eV lower (3% of a mean formation energy) in 6 of them, by at most 0.8 eV. The larger ones among them had had about 50 to 65 starts on PET-MAD, where later ones have 112."], "formation_energy_eV": {"reaction": "Ta(solid) + 4 CH4(g) + 2 NH3(g) → Ta((CH3)3CN)(NH)* + 6 H2(g)", "rev-vdW-DF2": 0.08, "r²SCAN+rVV10": 0.27, "optB88-vdW": -0.25, "RPBE": 2.18, "range": "2.43 eV, 350% of their mean size (0.52 eV without RPBE)", "signs": "differ"}, "in_rev-vdW-DF2": {"bonded": "Ta to 1 N and 4 Ta; N to 1 Ta (×2)", "bonds_to_the_slab_Å": {"Ta1–N(s)": [2.09], "Ta1–Ta(s)": [2.79, 2.9, 3.27, 3.28], "N15–Ta(s)": [2.04], "N16–Ta(s)": [2.11]}, "own_bonds_Å": {"C2–C6": 1.54, "C6–C7": 1.54, "C6–C11": 1.53, "Ta1–N15": 2.04, "C6–N15": 1.48, "Ta1–N16": 1.95}, "bader_charge_e": -0.48, "bader_charges_e": {"Ta1": 1.5, "C2": 0.02, "C6": 0.35, "C7": -0.02, "C11": 0.01, "N15": -1.34, "N16": -1.34}, "work_function_eV": {"clean": 4.28, "with_it": 3.57}, "d_band_centre_of_the_bonded_atoms_when_clean_eV": 0.9, "largest_move_of_a_slab_atom_Å": 0.22, "wavenumbers_cm-1": "53 61 72 84 114 155 169 212 221 246 263 295 327 345 388 426 474 488 576 630 678 726 762 890 896 924 941 1004 1013 1164 1195 1203 1335 1343 1370 1410 1418 1426 1439 1452 1458 2789 2924 2928 2959 2990 2996 3005 3012 3024 3418", "poses_and_their_eV_above_it_on_the_structures_mesh": [["Ta to 1 N and 4 Ta; N to 1 Ta (×2)", 0.0], ["Ta to 2 N and 4 Ta; N to 1 Ta; N to 2 Ta", 0.11], ["Ta to 2 N and 4 Ta; N to 2 Ta; N to 1 Ta", 0.25], ["Ta to 2 N and 4 Ta; C to 1 Ta; N to 1 Ta", 0.27]], "structure_Å": "Ta1 0.00 0.00 1.28; C2 -0.19 3.14 3.42; H3 0.71 2.52 3.59; H4 0.11 4.00 2.81; H5 -0.56 3.49 4.39; C6 -1.27 2.33 2.69; C7 -1.61 1.05 3.49; H8 -0.71 0.40 3.61; H9 -1.92 1.29 4.52; H10 -2.41 0.48 3.01; C11 -2.53 3.18 2.53; H12 -2.30 4.12 2.02; H13 -2.94 3.43 3.53; H14 -3.30 2.65 1.95; N15 -0.72 1.91 1.38; N16 -0.93 -1.69 1.50; H17 -1.84 -1.96 1.90; Ta(s) 0.97 0.34 -1.32; Ta(s) -2.49 0.28 -0.84; Ta(s) -0.27 2.79 -0.40; Ta(s) -0.39 -2.29 -0.45; N(s) 1.32 -1.15 0.14"}, "run_times": ["a search for a fragment's poses with the learned potential PET-MAD (113 atoms): 1,247 s on 16 vCPUs (AMD EPYC).", "relaxations with a learned potential, and not DFT (113 atoms): 45 s on one shared H100.", "rev-vdW-DF2 relaxation of a slab, 6 runs (96 to 113 atoms): 72 to 806 s each on 16 vCPUs (AMD EPYC, Intel Xeon).", "rev-vdW-DF2 single point on a slab, with a search for lower electronic states, 3 runs (96 to 113 atoms): 88 to 1,579 s each on 16 vCPUs (AMD EPYC, Intel Xeon).", "r²SCAN+rVV10 single point on a slab, with a search for lower electronic states, 2 runs (96 to 113 atoms): 280 to 626 s each on 16 vCPUs (AMD EPYC).", "optB88-vdW single point on a slab, with a search for lower electronic states, 2 runs (96 to 113 atoms): 127 to 145 s each on 16 vCPUs (AMD EPYC, Intel Xeon).", "RPBE single point on a slab, with a search for lower electronic states, 2 runs (96 to 113 atoms): 103 to 112 s each on 16 vCPUs (AMD EPYC, Intel Xeon).", "rev-vdW-DF2 force constants of an adsorbate by finite differences in the DFT code, 3 runs (113 atoms): 1,168 to 2,077 s each on 16 vCPUs (AMD EPYC, Intel Xeon)."]}